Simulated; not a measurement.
{"formula": "BaSrAuBi", "space_group": "F-43m", "property": "lattice thermal conductivity", "of": {"temperature_K": 300}, "method": {"name": "the phonons' Boltzmann equation with three-phonon, four-phonon and isotope scattering, and wave-like tunnelling between branches, on forces from r²SCAN+rVV10", "program": "The DFT code, phono3py 4.13 and FourPhonon 1.3, with our own scripts for the force constants", "known_error": "In our tests near 300 K, some in PBEsol, crystals that were too anharmonic for this method or had imaginary modes came out at 0.3 to 4 times the measured value."}, "notes": ["Ba and Sr are ordered here on sites with like surroundings, over which a real sample may mix them at random. The conductivity is the ordered model's. Scattering by disorder is left out, so the disordered alloy's may be several times lower, above all where it mixes unlike masses.", "Wavevectors q are in the reciprocal axes of the conventional cell.", "The vibrations are calculated without spin–orbit coupling, which can shift them with such heavy atoms.", "The remaining notes are on the crystal's structure and ground state.", "Without spin–orbit coupling, the gap in r²SCAN+rVV10 of a compound of Pb, Bi or Po can be far wider than the real one, as it is in PbTe and Bi₂Te₃.", "With spin–orbit coupling a gap in r²SCAN+rVV10 is usually too narrow, so it needn't be nearer the real one than the gap without."], "caution": "Some of these results are doubtful; see the notes after them.", "structure": {"cell": {"a": 8.105}, "sites": [["Ba", "4a", 0, 0, 0], ["Sr", "4b", 0.5, 0.5, 0.5], ["Au", "4c", 0.25, 0.25, 0.25], ["Bi", "4d", 0.75, 0.75, 0.75]], "relaxed_in": "r²SCAN+rVV10", "starting_structure": "a calculated one from the Alexandria database"}, "values": {"conductivity_W_per_m_K": null}, "ground_state": {"method": "r²SCAN+rVV10", "program": "dft", "energy_above_hull_meV_per_atom": 44, "magnetic_order": "none"}, "notes_on_the_results": {"notes": ["The conductivity isn't settled, since at 300 K the calculated widths of its phonons are on average 16.1% of their frequencies, counting none as over 100%, and we trust this perturbation theory only up to 8%. Without four-phonon scattering, whose calculated rates are unsure once they are so high, the mean width would be 6.2%. The fitted force constants give no imaginary phonon.", "The solution itself came to 0.48 W/(m K), as a mean over directions. That and the figures below may be far off, and count as no values. In our tests, crystals that were too anharmonic mostly came out at 0.4 to 0.9 times their measured conductivities, but CuI at 4 times. The force constants were fitted to the forces in 84 randomly displaced supercells, with Born charges found by perturbation theory with r²SCAN.", "The heat capacity is 1.23 MJ/(m³ K). In displacements as large as classical thermal motion's, the cubic forces are 24% of the harmonic ones. The strongest bonds set that figure, which says little of a loosely held atom. Over all the modes, most of which carry little heat, the phonons' widths are on average 16.1% of their frequencies, and would be 6.2% without four-phonon scattering. Four-phonon collisions make 30% of the scattering of those that carry the heat.", "Half of the heat is carried by phonons below 66 cm⁻¹, and nine tenths below 107, in a spectrum that reaches 129. Half is carried by free paths of over 1.6 nm, in modes that hold 7.3% of the heat capacity. Half is carried by phonons that are faster than 1.2 km/s, and half by those that live longer than 1.5 ps. These medians follow whichever modes still carry the heat, so more scattering can raise them.", "By frequency, in steps of 20 cm⁻¹ from zero, the shares of the heat are 29, 5, 12, 16, 20 and 16%, with 2% above 120. By branch, counted from the lowest at each wavevector, the first 6 carry 12, 15, 7, 2, 5 and 10%, and the other 6 together 50%.", "These are the 8 modes with the largest shares of the heat on this mesh of 3,375 wavevectors, each with its number of equivalent wavevectors, its frequency, speed and lifetime, and their joint share: branch 2 at q = (1/15, 1/15, 1/15), ×8, 8 cm⁻¹, 1.6 km/s, 54 ps, 5.0%; branch 1 at q = (1/15, 1/15, 1/15), ×8, 8 cm⁻¹, 1.6 km/s, 54 ps, 5.0%; branch 3 at q = (1/15, 1/15, 1/15), ×8, 12 cm⁻¹, 2.5 km/s, 15 ps, 3.4%; branch 2 at q = (2/15, 2/15, 0), ×12, 13 cm⁻¹, 1.5 km/s, 31 ps, 3.1%; branch 3 at q = (2/15, 0, 0), ×6, 16 cm⁻¹, 2.6 km/s, 10 ps, 1.9%; branch 2 at q = (1/5, 1/15, 1/15), ×24, 13 cm⁻¹, 1.5 km/s, 10 ps, 1.6%; branch 1 at q = (1/5, 1/15, 1/15), ×24, 12 cm⁻¹, 1.4 km/s, 9.3 ps, 1.3%; branch 6 at q = (1/3, 1/5, 1/15), ×48, 51 cm⁻¹, 1.8 km/s, 2.4 ps, 1.0%. The modes nearest Γ also stand for the longer waves that the mesh misses, so their shares, and those of the lowest frequencies, depend on the mesh. The four-phonon rates are sampled at random, so the lifetime and share of a mode that is scattered mostly that way can be far off.", "It would be 44% higher without four-phonon scattering, the same with one isotope of each element, and the same by relaxation times, which treat every collision as resisting the flow. Tunnelling between modes gives 24% of it, or 0.11 W/(m K), which is left out of the shares of the heat above. Our own correction for the longest sound waves, which phono3py's mesh samples poorly, gives 6% of the conductivity. In grains of 100 nm, whose walls scatter every phonon, it is 0.44 W/(m K), or 92% as much. That includes 0.11 W/(m K) of tunnelling, which was calculated again with the walls' scattering added to the modes' widths. Of the heat in those grains, tunnelling aside, half is carried below 70 cm⁻¹ and nine tenths below 109, and the lowest three branches carry 27%. Tunnelling isn't calculated again for the mean values without four-phonon scattering and with one isotope of each element, but is held at 0.11 W/(m K).", "By the fitted force constants, the lowest optical mode at Γ is 37 cm⁻¹, with 69% of its kinetic energy on Au and 17% on Bi; and the lowest mode of the waves that double the cell, at L, is 29 cm⁻¹, moving the atoms mostly across the wavevector, with 94% of its kinetic energy on Au. Under 40 cm⁻¹ the fit can be off by tens of cm⁻¹, and can hide a weak instability. A mode can be low because its atoms are heavy, so these shares needn't show which atom is held most loosely.", "At 300 K its phonons are strongly damped. Heat then also shifts their frequencies, which is left out, and can change the value by a third or more.", "A separate calculation of its harmonic spectrum, by frozen waves, found no imaginary mode at its own wavevectors."]}, "run_times": {"this_property": ["Drawing of randomly displaced supercells: 1 s on 4 vCPUs (AMD EPYC).", "r²SCAN+rVV10 single point, 44 runs: from 9 s (24 atoms, 12 k-points) to 27 s (32 atoms, 24 k-points) on 16 vCPUs (AMD EPYC), summing to 9.5 min.", "r²SCAN+rVV10 single point, 44 runs: from 11 s (16 atoms, 2×2×2 k-mesh) to 31 s (28 atoms, 6 k-points) on 4 vCPUs (AMD EPYC), summing to 15 min.", "r²SCAN DFPT permittivity and Born charges with their ground state (4 atoms, 6×6×6 k-mesh, 10×10×10 k-mesh for the density and further k-points of its own for the field's response): 73 s on 4 vCPUs (AMD EPYC).", "phono3py and FourPhonon, phonon Boltzmann transport with three-phonon scattering and randomly sampled four-phonon processes, after a fit of force constants to given forces (4 atoms, 3,375 three-phonon q-points): 1.9 min on 16 vCPUs (AMD EPYC).", "Together these used 4.1 vCPU-hours."]}}